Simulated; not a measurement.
{"film": "amorphous InGaZnO₄ (cooled at 3 K/ps)", "atoms_in_a_cell": {"In": 24, "Ga": 24, "Zn": 24, "O": 96}, "method": "Plane-wave PAW calculations in our DFT code, on periodic amorphous cells of about 72 metal atoms, which a learned potential quenched and r²SCAN relaxed. The other methods are single points there, and the nuclei are at rest. DD-PBE0 has 1/ε∞ of exact exchange, and HISS is a double range-separated hybrid. DD-RSH-CAM has Thomas and Fermi's range here, counting the d shells, which isn't fitted to ε(q) as the published method's is. In the gaps that share is 0.275 and that range 1.29 Å⁻¹, while for ε∞ DD-PBE0's share is 1.11 over r²SCAN's ε∞ of the cell. The structures are from the one k-point (¼, ¼, ¼), and the levels and masses from a 2×2×2 mesh that includes Γ. Permittivities are by perturbation theory, with the field on a shifted 2×2×2 mesh. The middle of the smooth cutoff is at 540 eV, or 510 in the hybrids and 570 in TASK, and the ageing's trials were at 330.", "film's_making": "The film is modelled by 8 cubic, periodic and stoichiometric cells of 168 atoms, with no surface and no hydrogen of their own. A learned potential cooled each from a melt, at 3 K/ps from 1,900 to 700 K, at no pressure. r²SCAN relaxed the cells to zero pressure, though a cube keeps a shear stress of about 1 GPa, and aged them: it put a vacancy (neutral, and +2) or a proton at each O, or a hydride beside each metal atom, relaxed, undid that and relaxed again, and kept any form that was over 0.04 eV lower with no O–O or metal–metal bond. A wider search can still find lower ones. A sputtered or ALD film isn't made so, and its structure may differ.", "definitions": "The gap is from the highest filled level to the lowest empty one. The former is a localised tail state, so it isn't a Tauc gap. An edge's zero is the electrostatic potential within 0.5 Å of the O nuclei, less the free atom's, as a mean. It depends on the PAW datasets, so only changes between films in one method mean anything. Those aren't band offsets, since the zero moves with O's neighbours, as a core level does. The mass is the mean of three at the conduction band's minimum, with no carriers. The ions' part is harmonic and at fixed strain, and one soft mode can raise it greatly, so a film's is its cells' median. A metal atom is bonded to each O within 2.65 Å for In, 2.4 for Ga and 2.5 for Zn. The number of atoms that a state is spread over is the inverse of the sum of their shares' squares. Bragg strength is the mean of the three largest |⟨exp(ik·r)⟩|², and crystal-like atoms are counted by Steinhardt's q₆, each for the more ordered of the cations and the anions. A cell that passed 0.35 or 25% was dropped.", "known_errors": "In one cell of InGaZnO₄, Γ alone gave gaps within 0.05 eV (1.1%) of this mesh's in r²SCAN, TASK, HSE06, PBE0, DD-RSH-CAM and G₀W₀, and finer meshes raised r²SCAN's ε∞ by 0.4%. G₀W₀'s gap there, at Γ, was 21% wider from HSE06 than from r²SCAN. Before any ageing, eight cells of InGaZnO₄ that were three times as large had mean gaps at Γ 11 ± 4% narrower in r²SCAN and 7 ± 2% in HSE06 than eight of this size (with standard errors). So the gap isn't converged in size, probably since a larger cell holds a deeper tail state. In r²SCAN those cells were 1.3 ± 0.8% denser, and their mean bonds 0.1 to 0.2% longer. For ten cells drawn at random across the films, r²SCAN in VASP (at 600 eV, with its own PAW datasets) gave gaps at Γ 1.2 to 2.7% narrower than our DFT code's, and pressures of 0.8 to 1.1 GPa, which our DFT code's stiffnesses turn into 0.8 to 1.2% more volume. With harder datasets, at 750 eV and Γ alone, one of them had −0.6 GPa.", "lab_check": "Against measured films, r²SCAN's densities of InGaZnO₄, In₂O₃ and Ga₂O₃ were 2.3% off and the peaks of six bond lengths 0.9% (root mean squares), within our bars of 5 and 2%. Ten measured gaps, of eight compositions from In:Ga:Zn 1:0:1 to Ga₂O₃, were compared with the nearest of ours. On average HSE06's were 21% too narrow, which misses our bar of 15%, r²SCAN's 56%, TASK's 25% and those of G₀W₀ on r²SCAN 6%, while HISS's were 8% too wide, DD-PBE0's 9% and DD-RSH-CAM's 34%. A measured gap is an extrapolated onset, which leaves out the tail states that set these. HSE06's changes with composition were off by 18% of the measured changes (0.14 eV), within our bar of 50%. With no bar set, for InGaZnO₄ and Ga₂O₃ the root of DD-PBE0's ε∞ was 3 to 5% under the refractive index at 620 to 980 nm, and that ε∞ with the ions' part was 1 and 10% over the static permittivity. The masses and edges weren't checked.", "network_in_r²SCAN": {"percent_of_atoms_by_their_number_of_bonds": {"In": {"4": 3, "5": 41, "6": 54, "7": 2}, "Ga": {"4": 70, "5": 29, "6": 2}, "Zn": {"3": 1, "4": 76, "5": 23, "6": 1}, "O": {"2": 0, "3": 48, "4": 52, "5": 0}}, "bonds'_quartiles_Å": {"In–O": [2.105, 2.164, 2.23], "Ga–O": [1.836, 1.866, 1.908], "Zn–O": [1.947, 1.992, 2.057]}, "percent_of_linked_polyhedra_that_share": {"a corner": 80, "an edge": 20, "a face": 0}, "radius_of_a_cell's_widest_void_to_the_nuclei_Å": 2.5, "Bragg_strength": 0.18, "percent_of_crystal-like_atoms": 3, "mean_Bader_charges_e": {"In": 1.95, "Ga": 1.94, "Zn": 1.31, "O": -1.3}}, "edge_states_in_HSE06": {"highest_filled": {"atoms_that_it_is_spread_over": 12, "percent_on": {"In": 2, "Ga": 1, "Zn": 12, "O": 85}}, "lowest_empty": {"atoms_that_it_is_spread_over": 147, "percent_on": {"In": 23, "Ga": 12, "Zn": 14, "O": 51}}}, "warnings_on_these_values": ["permittivities: soft_polar_mode (in 8 of 8 cells)"], "values": {"gap, in eV": {"mean": {"r²SCAN": 1.47, "TASK": 2.45, "HSE06": 2.59, "HISS": 3.52, "DD-PBE0": 3.54, "DD-RSH-CAM": 4.32, "G₀W₀ on r²SCAN": 3.06}, "standard_deviation_over_cells": {"r²SCAN": 0.08, "TASK": 0.08, "HSE06": 0.08, "HISS": 0.08, "DD-PBE0": 0.08, "DD-RSH-CAM": 0.09, "G₀W₀ on r²SCAN": 0.11}}, "valence edge against a reference at the O atoms, in eV": {"mean": {"r²SCAN": -10.22, "TASK": -10.72, "HSE06": -11.05, "HISS": -12.06, "DD-PBE0": -11.64, "DD-RSH-CAM": -12.45}, "standard_deviation_over_cells": {"r²SCAN": 0.06, "TASK": 0.07, "HSE06": 0.06, "HISS": 0.07, "DD-PBE0": 0.06, "DD-RSH-CAM": 0.07}}, "conduction edge against a reference at the O atoms, in eV": {"mean": {"r²SCAN": -8.74, "TASK": -8.27, "HSE06": -8.45, "HISS": -8.55, "DD-PBE0": -8.11, "DD-RSH-CAM": -8.13}, "standard_deviation_over_cells": {"r²SCAN": 0.02, "TASK": 0.03, "HSE06": 0.02, "HISS": 0.02, "DD-PBE0": 0.02, "DD-RSH-CAM": 0.02}}, "electron's effective mass, in m₀": {"mean": {"r²SCAN": 0.235, "TASK": 0.29, "HSE06": 0.26}, "standard_deviation_over_cells": {"r²SCAN": 0.005, "TASK": 0.006, "HSE06": 0.005}}, "optical permittivity ε∞": {"mean": {"r²SCAN": 4.03, "DD-PBE0": 3.63}, "standard_deviation_over_cells": {"r²SCAN": 0.05, "DD-PBE0": 0.05}}, "ions' part of the static permittivity": {"median": {"r²SCAN": 9.2}, "standard_deviation_over_cells": {"r²SCAN": 0.5}}, "density, in g/cm³": {"mean": {"r²SCAN": 5.88}, "standard_deviation_over_cells": {"r²SCAN": 0.08}}, "mean In–O bond, in Å": {"mean": {"r²SCAN": 2.182}, "standard_deviation_over_cells": {"r²SCAN": 0.011}}, "mean Ga–O bond, in Å": {"mean": {"r²SCAN": 1.888}, "standard_deviation_over_cells": {"r²SCAN": 0.009}}, "mean Zn–O bond, in Å": {"mean": {"r²SCAN": 2.015}, "standard_deviation_over_cells": {"r²SCAN": 0.012}}, "mean number of bonds of In": {"mean": {"r²SCAN": 5.54}, "standard_deviation_over_cells": {"r²SCAN": 0.15}}, "mean number of bonds of Ga": {"mean": {"r²SCAN": 4.32}, "standard_deviation_over_cells": {"r²SCAN": 0.09}}, "mean number of bonds of Zn": {"mean": {"r²SCAN": 4.23}, "standard_deviation_over_cells": {"r²SCAN": 0.11}}, "mean number of bonds of O": {"mean": {"r²SCAN": 3.52}, "standard_deviation_over_cells": {"r²SCAN": 0.05}}}, "ageing_in_r²SCAN": {"trials": 3462, "of_which_lowered_the_cell": 16, "lower_forms_taken": 11, "each_cell's_fall_in_energy_eV": [0.05, 0.25, 0.3, 0.0, 0.0, 0.17, 0.84, 0.36], "like_trials_afterwards_at_random_sites": 192, "falls_of_over_0.04_eV_in_those": []}, "note_on_the_runs": "A run of the ageing, or of its test, holds dozens to hundreds of relaxations, of which only the longest gives the steps and atoms below. A figure in a warning there is one run's.", "run_times": ["anneals by molecular dynamics, and relaxations with a learned potential, and not DFT, 35 runs (168 atoms): 156 to 1,033 s each on one shared H100.", "r²SCAN relaxation of the atoms and the volume, in our DFT code, 13 runs (168 atoms): 8 to 19 s each on one H200.", "r²SCAN relaxations that age the cell, in our DFT code, 12 runs (167 to 169 atoms): 117 to 1,211 s each on one H200.", "permittivities by perturbation theory, in r²SCAN and then DD-PBE0, in our DFT code, 8 runs (168 atoms): 157 to 176 s each on one H200.", "single points in r²SCAN, TASK, HSE06, HISS, DD-PBE0, DD-RSH-CAM, with the search for lower states, in our DFT code, 7 runs (168 atoms): 177 to 205 s each on one H200.", "G₀W₀ on r²SCAN, in our DFT code, 8 runs (168 atoms): 35 to 51 s each on one H200.", "effective masses by perturbation theory, in r²SCAN, TASK and HSE06, in our DFT code, 8 runs (168 atoms): 21 to 28 s each on one H200.", "r²SCAN relaxations that test the cell's ageing, in our DFT code, 8 runs (167 atoms): 79 to 95 s each on one H200.", "single points in r²SCAN, TASK, HSE06, HISS, DD-PBE0, DD-RSH-CAM, with the search for lower states, in our DFT code (168 atoms): 200 s on one H100.", "r²SCAN relaxation of the atoms and the volume, in our DFT code (168 atoms): 27 s on 16 vCPUs (AMD EPYC)."]}